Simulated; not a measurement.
{"formula": "ZrRu2Zn", "space_group": "P4/mmm", "property": "plasma frequency and Fermi velocity", "method": {"name": "r²SCAN", "program": "The DFT code and BoltzTraP2 26.3.1", "known_error": "In our tests on 28 metals, its plasma frequencies missed the measured ones by 13% in the median and were mostly too high, most of all in the magnets Fe and FeSn, at 1.7 and 2.6 times the measured."}, "notes": ["BoltzTraP2 interpolated the bands from 308 irreducible k-points. The sums over the Fermi surface are at 300 K, without spin–orbit coupling. The plasma frequency is Drude's, unscreened. All electrons are taken to have one mean free path λ, which isn't calculated. Correlations that make electrons heavier are left out.", "These are the figures of the magnetic order that is given, and can change much with that order."], "caution": "The crystal's structure or ground state is in some doubt; see the notes after the results.", "values": {"plasma_frequency_eV": 5.2, "rms_fermi_velocity_1e5_m_per_s": 4.29, "resistivity_times_mean_free_path_1e-16_ohm_m2": 8.72, "lowest_plasma_frequency_eV": 5.1, "highest_plasma_frequency_eV": 5.41, "resistivity_times_mean_free_path_along_best_axis_1e-16_ohm_m2": 8.54, "resistivity_times_mean_free_path_along_worst_axis_1e-16_ohm_m2": 9.1, "spin_polarisation_of_current_percent": 9}, "structure": {"cell": {"a": 4.315, "c": 3.273}, "sites": [["Zr", "1a", 0, 0, 0], ["Ru", "2e", 0, 0.5, 0.5], ["Zn", "1c", 0.5, 0.5, 0]], "relaxed_in": "r²SCAN", "starting_structure": "a calculated one from the Alexandria database"}, "ground_state": {"method": "r²SCAN", "program": "dft", "energy_above_hull_meV_per_atom": 81, "magnetic_order": "ferromagnetic"}, "notes_on_the_results": {"notes": ["The plasma frequency is 5.10 eV in the ab plane and 5.41 along c, with a root mean square of 5.20.", "The resistivity times λ is 8.54 × 10⁻¹⁶ Ω m² in the ab plane and 9.10 along c, with a harmonic mean of 8.72.", "The mean plasma frequency is 3.84 eV for the majority spin and 3.52 eV for the minority spin, which add in squares. In these sums the two spins have 0.27 and 0.59 states per eV and atom, with root-mean-square velocities of 5.67 and 3.49 × 10⁵ m/s. With one relaxation time, the current's spin polarisation is 9%, in favour of the majority spin.", "The remaining notes are on the crystal's structure and ground state.", "DFT often gives a metal weak moments that the real one lacks, so this one's may not be real.", "The ground state leaves out spin–orbit coupling, which is strong on Ru, and can change or remove the moments, and with them the order and any gap."]}, "run_times": {"this_property": ["r²SCAN single point with band energies, 3 runs (4 atoms, 3,380 k-points, spin-polarised): from 14 s (bands at 120 k-points) to 23 s (bands at 320 k-points) on 16 vCPUs (Intel Xeon), summing to 51 s.", "BoltzTraP2, band interpolation and Boltzmann transport, 2 runs (4 atoms, 10 bands): 11 s (120 irreducible k-points) and 11 s (308 irreducible k-points) on 4 vCPUs (AMD EPYC).", "Together these used 15 vCPU-minutes."]}}